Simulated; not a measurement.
{"material": "amorphous Ge₅₅Ta₄₅ oxide", "nominal_atomic_percent": {"Ge": 17.05, "O": 68.99, "Ta": 13.95}, "how_its_cells_were_made": "The learned potential PET-MAD-S 1.6 cooled 6 melts of about 100 atoms (starting temperature 3900 to 4300 K) at 85 to 94 K/ps, with its pressure corrected to DFT's, to 45% of their starting temperature, and then to 300 K in a few ps. VASP, in r²SCAN+rVV10 without spin, then relaxed each glass's atoms and volume at 0 K. Springs kept the hot anions from pairing. So fast a quench leaves more disorder than a real glass has, and the composition may really crystallise or unmix.", "cell": "Number 3 of 6. One cell's values scatter about the glass's.", "atoms_in_the_cell": {"Ge": 17, "O": 69, "Ta": 14}, "structure": {"method": "A learned potential's quench, last relaxed in r²SCAN+rVV10 by our DFT code.", "cubic_cell_side_angstrom": 11.022, "positions_angstrom": {"Ge": [[8.44, 5.74, 3.01], [6.5, 7.5, 10.88], [2.26, 10.66, 7.89], [4.99, 9.97, 6.45], [9.28, 9.07, 10.98], [1.92, 4.62, 10.2], [10.92, 8.12, 2.19], [2.23, 1.88, 10.04], [10.37, 1.28, 10.34], [0.56, 5.85, 3.77], [9.78, 5.79, 8.46], [10.78, 8.8, 7.35], [10.4, 2.91, 7.54], [4.98, 6.26, 6.75], [6.77, 4.26, 5.2], [4.17, 9.3, 3.59], [4.2, 0.74, 1.46]], "O": [[1.85, 5.85, 9.0], [5.04, 4.21, 0.21], [9.07, 9.25, 7.02], [10.96, 7.08, 7.83], [9.69, 5.05, 10.04], [2.39, 1.34, 8.42], [7.89, 9.33, 4.42], [6.24, 8.09, 9.27], [4.61, 2.23, 2.41], [6.11, 3.28, 3.88], [0.45, 8.93, 5.79], [7.43, 1.02, 9.61], [7.35, 8.92, 0.45], [6.99, 0.84, 4.67], [7.11, 2.75, 1.08], [7.1, 3.72, 9.61], [3.61, 9.59, 7.41], [1.18, 6.83, 2.39], [3.2, 3.57, 9.47], [5.61, 9.15, 2.46], [1.07, 4.17, 3.72], [9.27, 2.36, 0.14], [4.76, 0.63, 6.03], [8.29, 1.01, 7.09], [4.18, 5.19, 2.59], [6.22, 7.45, 6.77], [0.94, 3.14, 10.33], [6.69, 9.9, 7.06], [9.97, 0.08, 5.01], [1.19, 1.28, 3.91], [10.02, 6.66, 3.49], [2.16, 4.12, 6.47], [2.98, 10.42, 1.45], [2.92, 10.23, 9.68], [3.52, 7.76, 3.0], [5.04, 8.93, 5.06], [6.59, 3.1, 6.45], [2.35, 5.23, 0.7], [9.41, 4.89, 1.72], [10.95, 4.64, 7.69], [3.51, 2.54, 4.83], [9.32, 10.86, 10.82], [0.04, 2.55, 6.0], [8.27, 4.91, 4.59], [9.01, 8.33, 9.43], [2.61, 9.84, 4.23], [7.44, 7.17, 2.94], [0.23, 9.54, 3.06], [7.04, 4.94, 2.01], [5.71, 0.41, 0.62], [2.57, 7.98, 0.31], [10.58, 1.53, 8.62], [5.41, 5.35, 5.34], [5.01, 7.02, 0.59], [0.94, 0.63, 10.81], [0.92, 6.33, 5.38], [0.12, 8.83, 0.36], [7.96, 10.88, 2.02], [5.13, 5.38, 8.27], [1.63, 0.23, 6.32], [3.32, 6.71, 6.75], [5.35, 2.27, 8.47], [7.48, 6.06, 10.81], [4.55, 0.12, 3.29], [9.25, 8.32, 1.63], [8.34, 6.42, 7.73], [0.77, 9.71, 8.47], [8.79, 3.47, 7.84], [3.4, 1.79, 0.28]], "Ta": [[7.43, 9.06, 2.64], [5.42, 3.95, 2.03], [3.39, 6.7, 1.49], [8.29, 4.38, 0.26], [1.63, 2.77, 4.92], [0.93, 10.46, 4.69], [7.51, 0.97, 0.52], [8.29, 10.8, 5.62], [5.13, 3.87, 9.36], [7.53, 8.21, 7.9], [1.94, 9.71, 0.06], [5.16, 1.56, 4.43], [1.68, 5.77, 7.04], [7.31, 2.24, 8.13]]}}, "density": {"method": "The volume that VASP's r²SCAN+rVV10 gave after the learned potential's quench.", "known_error": "It was 4% from the measured density (root mean square) in 45 oxide glasses and dense films.", "g_per_cm3": 6.04}, "thermal_conductivity": {"method": "Calculated by the harmonic theory of Allen and Feldman, in r²SCAN+rVV10 without spin, by our plane-wave PAW DFT code. That relaxed the cell's atoms again at its volume, to 0.003 eV/Å, and found its force constants by perturbation theory, at 500 eV and Γ. They were interpolated to 4×4×4 wavevectors, with the long-ranged forces of the Born charges. A mode's diffusivity sums its couplings to the others by the heat flux, and we gave that sum's delta function a Gaussian's standard deviation of 1.1 meV, which is four spacings of the lower half of the modes. The modes have Bose–Einstein statistics, and the structure is frozen at every temperature. Anharmonicity, the long free paths of sound waves, any electrons' heat and a film's interfaces are left out.", "known_error": "It usually reads low, and it failed its check on films. For about 55 bulk oxide glasses at room temperature, it gave a median 0.8 of the measured value, and 0.65 to 1.1 for eight in ten. About a quarter of those were measured as diffusivities, which we multiplied by our own heat capacities. For 19 oxide and nitride films the median was 0.8 too, but that range was 0.5 to 1.6, and it predicted the changes between one laboratory's films no better than assuming none. In–Zn and In–Ga–Zn oxides read 0.45 to 0.75, and no oxide of Hf or Zr could be checked. Other temperatures are nearly unchecked, and the cold values can be much lower still, as Si₃N₄'s was at 100 K.", "at_300_k_w_per_m_k": 0.71, "along_x_y_and_z_at_300_k_w_per_m_k": [0.751, 0.706, 0.674], "by_temperature_w_per_m_k": {"100 K": 0.387, "150 K": 0.512, "200 K": 0.598, "250 K": 0.662, "300 K": 0.71, "400 K": 0.776, "500 K": 0.815, "600 K": 0.84}}, "dielectric_response": {"method": "Perturbation theory in r²SCAN+rVV10 by our DFT code, on a shifted 2×2×2 mesh, with the ions' part from the harmonic modes at Γ. One soft mode can dominate that part in a cell.", "known_error": "These weren't themselves checked against measurements. In 356 oxide cells both constants were a median 2% above those of a method in VASP, whose static constant erred by about 25% against measured oxides. That one was 1.6 to 1.8 times too high for five of nine films with much La or Zr, and only 0.4 to 0.6 of the four highest measured constants, those of Nb₂O₅, SrTa₂O₆, LaLuO₃ and a bismuth borate.", "electronic_dielectric_constant": 3.74, "static_dielectric_constant": 14.7, "mean_born_charges_e": {"Ge": 3.89, "O": -2.18, "Ta": 6.01}}, "run_times": ["r²SCAN+rVV10 relaxation, perturbation theory with a field and Allen–Feldman sums in our DFT code (100 atoms): 548 s on 16 vCPUs (AMD EPYC)."]}